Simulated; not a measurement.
{"formula": "K3Tl4InI8", "space_group": "R-3m", "property": "relaxed structure and formation energy", "method": {"name": "r²SCAN+rVV10", "program": "our DFT code"}, "notes": ["A learned potential took the relaxation's first steps, and DFT finished it. No distortion of lower symmetry was looked for, except any that an order of spins or orbitals brings, so the crystal may be unstable against one.", "The values with spin–orbit coupling rest on a further run, with no atom moved. All the others leave it out. In our tests on six compounds, our DFT code and VASP differed by 0.01 eV per atom on average in the coupling's effect on the formation energy.", "The hull is built from a list of measured and predicted phases of these elements, in the same method. Most of those were relaxed by a learned potential and then loosely by DFT, which in a few left the potential's cell as it was.", "Without spin–orbit coupling, which lowers free atoms of Tl, Pb, Bi and Po, the cohesive energy is too high.", "A label such as Tl1 counts that element's sites, in the structure's order.", "The formation energy is relative to bcc K, hcp Tl, fcc In and solid I₂.", "Our list of phases has no other structure of this formula, so none was compared.", "Without spin–orbit coupling, the gap in r²SCAN+rVV10 of a halide of Tl or Pb is typically about 10% too narrow.", "With spin–orbit coupling a gap in r²SCAN+rVV10 is usually too narrow, so it needn't be nearer the real one than the gap without."], "caution": "Some of these results are doubtful; see the notes after them.", "values": {"formation_energy_eV_per_atom": -1.04, "energy_above_hull_meV_per_atom": 22, "cohesive_energy_eV_per_atom": 2.69, "band_gap_eV": 2.21, "density_g_per_cm3": 5.06, "volume_Å3_per_atom": 42.39, "magnetic_order": "none", "formation_energy_with_spin_orbit_eV_per_atom": -0.99, "band_gap_with_spin_orbit_eV": 1.81, "dimensions_of_bonding": 3, "is_polar": false, "nearest_neighbours_Å": {"In–I": 3.47, "K–I": 3.48, "Tl–I": 3.49}, "neighbours": {"K": "6 I at 3.48 Å [KI₆ octahedron]", "Tl1": "6 I at 3.50 Å [TlI₆ octahedron]", "Tl2": "6 I (2 at 3.49 and 4 at 3.50 Å) [TlI₆ octahedron]", "In": "6 I at 3.47 Å [InI₆ octahedron]", "I1": "3 K at 3.48 Å and 3 Tl at 3.49 Å", "I2": "1 In at 3.47 Å, 2 K at 3.48 Å and 3 Tl at 3.50 Å"}, "lowest_mixture_of_other_formulas": [{"formula": "TlI", "space_group": "Cmcm", "share_of_atoms": 0.5, "formation_energy_eV_per_atom": -0.724, "structure_is_from": "the Materials Project"}, {"formula": "KI", "space_group": "Fm-3m", "share_of_atoms": 0.375, "formation_energy_eV_per_atom": -1.693, "structure_is_from": "the Materials Project"}, {"formula": "InI", "space_group": "Cmcm", "share_of_atoms": 0.125, "formation_energy_eV_per_atom": -0.522, "structure_is_from": "the Materials Project"}], "energy_above_that_mixture_meV_per_atom": 22}, "structure": {"cell": {"a": 9.845, "c": 24.242}, "sites": [["K", "9d", 0.5, 0, 0.5], ["Tl", "3a", 0, 0, 0], ["Tl", "9e", 0.5, 0, 0], ["In", "3b", 0, 0, 0.5], ["I", "6c", 0, 0, 0.2496], ["I", "18h", 0.1664, 0.8336, 0.5826]], "relaxed_in": "r²SCAN+rVV10", "before_relaxation": {"source": "a calculated one from the Alexandria database", "space_group": "R-3m", "cell": {"a": 10.058, "c": 24.653}, "sites": [["K", "9d", 0.5, 0, 0.5], ["Tl", "3a", 0, 0, 0], ["Tl", "9e", 0.5, 0, 0], ["In", "3b", 0, 0, 0.5], ["I", "6c", 0, 0, 0.25], ["I", "18h", 0.166, 0.834, 0.5829]]}}, "notes_on_the_results": {"notes": ["Through its 6 I, Tl1 shares edges with 6 Tl, and corners with 6 In. Through its 6 I, Tl2 shares edges with 6 Tl and 2 In. Through its 6 I, In shares edges with 6 Tl, and corners with 6 Tl. That count leaves out K.", "No moments survive from a start with parallel spins.", "Whether the band gap is direct is left open, since the calculated cell is nearly 4 copies of a smaller one, whose bands it folds together."], "on_the_method": {"known_error": "On compounds with a large volume per atom in our tests, it missed measured formation enthalpies by 0.06 eV per atom and volumes by 1.7% on average. Its competing phases and elements may have used any of our builds. Put on one zero, their energies agreed within 0.13 meV per atom in nine of ten, but about one magnetic run in fifty ended in another state."}}, "run_times": {"relaxation_and_ground_state": ["The learned potential PET-MAD, first guess at the structure, which DFT may not use (16 atoms): 14 s on 4 vCPUs (AMD EPYC).", "Our DFT code, r²SCAN+rVV10 single point, 2 runs (16 atoms): 14 s (2×2×2 k-mesh) and 26 s (16 k-points, spin-polarised) on 4 vCPUs (Intel Xeon).", "Our DFT code, r²SCAN+rVV10 relaxation, 2 runs (16 atoms): 12 s (16 k-points, 5 steps) and 16 s (4×4×4 k-mesh, 2 steps) on 16 vCPUs (Intel Xeon).", "Our DFT code, r²SCAN+rVV10 single point with band energies (16 atoms, 16 k-points, bands at 26 k-points): 14 s on 16 vCPUs (Intel Xeon).", "Our DFT code, r²SCAN+rVV10 single point with band energies (16 atoms, 16 k-points, bands at 3 k-points): 15 s on 4 vCPUs (Intel Xeon).", "Our DFT code, r²SCAN+rVV10+SOC single point with band energies, 2 runs (16 atoms, 2×2×2 k-mesh): 16 s (bands at 7 k-points) and 18 s (with a search for the band edges over many further k-points) on 16 vCPUs (Intel Xeon).", "Together these used 25 vCPU-minutes."]}}